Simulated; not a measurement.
{"material": "In₀.₂₅Ga₀.₇₅N/Al₀.₇₅Ga₀.₂₅N on GaN(0001)", "family": "junctions of wurtzite nitrides and oxides", "design": {"substrate": "GaN", "face": "0001", "first": "In0.25Ga0.75N", "second": "Al0.75Ga0.25N"}, "junction": "In₀.₂₅Ga₀.₇₅N/Al₀.₇₅Ga₀.₂₅N on GaN(0001)", "substrate": "GaN", "face": "0001", "method": "VASP. Each layer is strained to the substrate's lattice and relaxed in r²SCAN+rVV10. Its band edges are HSE06's, plus the shift that spin–orbit coupling gives the valence edge in r²SCAN. A superlattice of the two, relaxed in r²SCAN, lines them up. An alloy's conduction edge is the centre of its lowest unfolded valley.", "check_against_measurements": {"summary": "Against ten measured wurtzite junctions, all with GaN or ZnO as one side, changes in the barrier for holes were worse than predicting none. That comes from ScAlN on GaN, which missed a second-hand value (Jin et al., 2020, as quoted by Lonergan et al., 2026) by 0.79 eV. Our DFT code gives the same barrier within 0.01, and the cause is unchecked. Scandium was left out of these rules after that was seen. The other nine missed by 0.07 on average, where their measured barriers average only 0.11 and none is over 0.25, so they miss the bar too. Of four barriers for electrons, two came out at about half the measured value, and one at over twice it. Larger barriers are unchecked, and the gaps weren't scored.", "properties": {"barrier for electrons": {"bar": "missed, with only four measured junctions against the six needed, which were 0.18 eV off on barriers that average 0.33", "least_change_taken_as_resolved": "0.35 eV"}, "barrier for holes": {"bar": "missed, with an error in a change of 0.25 eV, or 0.09 without one junction with scandium, where predicting no change has 0.17 and the bar is half of that", "least_change_taken_as_resolved": "0.35 eV"}}, "failed": {"barrier for holes, counting one junction with scandium, which was then left out of the family": "an error in a change of 0.25 eV, against a bar of 0.09 and 0.17 for predicting no change"}}, "limits": "The atoms are at rest and the interfaces abrupt. Each layer is taken as coherent and uniform, whether or not it could be grown so. This method's gaps are mostly too small, by up to about 0.3 eV in cubic III–V compounds, 0.5 in cubic II–VI ones and 0.9 in ZnO, so it can close a narrow gap that is really open. On this polar face the layers' polarisation gives them fields. The barriers are the steps at the interfaces, without those. An alloy's small cell can split its top valence bands without any strain, which lifts its valence edge. The small cell also mixes the valleys, so the conduction edge can lie 0.3 eV above the cell's lowest level, and is then uncertain by about 0.1. The line-up is the mean over two cuts of the alloy's cell, of which the first is shown.", "definition": "A barrier is the step in energy that a carrier meets in passing from the first layer into the second, as the mean of the superlattice's two interfaces. For electrons it is the second layer's conduction edge less the first's, and for holes the first layer's valence edge less the second's.", "barriers_eV": {"HSE06": {"electrons": 1.559, "holes": 0.694}, "HSE06 with spin–orbit coupling": {"electrons": 1.559, "holes": 0.69}}, "alignment_as_calculated": "of type I, with both carriers in the first layer", "fields_along_0001_in_the_superlattices_layers_MV_per_cm": [-6.1, 7.2], "first_layer": {"material": "In0.25Ga0.75N", "cell": "one special quasirandom structure of 32 atoms", "unstrained_a_by_Vegards_law_A": 3.272, "mean_strain_in_plane_percent": -2.75, "strain_along_growth_axis_percent": 1.76, "mean_tensile_stress_in_plane_GPa": -11.3, "mean_bond_lengths_A": {"Ga–N": 1.941, "In–N": 2.091}, "band_gap_eV": {"HSE06": 2.291, "HSE06 with spin–orbit coupling": 2.295}, "HSE06_valleys_above_conduction_edge_eV": {"Γ": [0.0], "U": [2.46, 2.48, 2.5], "K": [3.32], "M": [3.79, 3.77, 3.75]}, "r2SCAN_splitting_of_top_two_valence_bands_by_strain_and_the_cells_low_symmetry_eV": 0.06, "structure_before_relaxing": {"cell_A": [[6.364, 0.0, 0.0], [-3.182, 5.511, 0.0], [0.0, 0.0, 10.807]], "symbols": ["In", "N", "Ga", "N", "Ga", "N", "Ga", "N", "Ga", "N", "In", "N", "Ga", "N", "Ga", "N", "Ga", "N", "Ga", "N", "In", "N", "Ga", "N", "Ga", "N", "Ga", "N", "In", "N", "Ga", "N"], "positions_A": [[0.0, 1.837, 1.351], [0.0, 1.837, 3.377], [1.591, 0.919, 4.053], [1.591, 0.919, 0.675], [0.0, 1.837, 6.755], [0.0, 1.837, 8.781], [1.591, 0.919, 9.456], [1.591, 0.919, 6.079], [-1.591, 4.593, 1.351], [-1.591, 4.593, 3.377], [0.0, 3.674, 4.053], [0.0, 3.674, 0.675], [-1.591, 4.593, 6.755], [-1.591, 4.593, 8.781], [0.0, 3.674, 9.456], [0.0, 3.674, 6.079], [3.182, 1.837, 1.351], [3.182, 1.837, 3.377], [4.773, 0.919, 4.053], [4.773, 0.919, 0.675], [3.182, 1.837, 6.755], [3.182, 1.837, 8.781], [4.773, 0.919, 9.456], [4.773, 0.919, 6.079], [1.591, 4.593, 1.351], [1.591, 4.593, 3.377], [3.182, 3.674, 4.053], [3.182, 3.674, 0.675], [1.591, 4.593, 6.755], [1.591, 4.593, 8.781], [3.182, 3.674, 9.456], [3.182, 3.674, 6.079]]}, "structure_after_relaxing": {"cell_A": [[6.364, 0.0, 0.0], [-3.182, 5.511, 0.0], [0.0, 0.0, 10.816]], "symbols": ["In", "N", "Ga", "N", "Ga", "N", "Ga", "N", "Ga", "N", "In", "N", "Ga", "N", "Ga", "N", "Ga", "N", "Ga", "N", "In", "N", "Ga", "N", "Ga", "N", "Ga", "N", "In", "N", "Ga", "N"], "positions_A": [[0.011, 1.839, 1.371], [0.015, 1.752, 3.454], [1.587, 0.896, 4.066], [1.681, 0.868, 0.589], [-0.005, 1.801, 6.788], [-0.013, 1.817, 8.795], [1.587, 0.901, 9.476], [1.512, 0.854, 6.037], [-1.591, 4.611, 1.321], [-1.661, 4.658, 3.257], [-0.009, 3.709, 4.134], [-0.014, 3.78, 0.599], [-1.618, 4.591, 6.794], [-1.625, 4.585, 8.777], [-0.028, 3.674, 9.468], [-0.079, 3.624, 6.241], [3.17, 1.821, 1.355], [3.172, 1.826, 3.349], [4.78, 0.911, 4.021], [4.679, 0.882, 0.64], [3.192, 1.852, 6.786], [3.179, 1.849, 8.911], [4.761, 0.922, 9.535], [4.866, 0.959, 5.95], [1.581, 4.603, 1.314], [1.665, 4.644, 3.268], [3.195, 3.693, 3.955], [3.185, 3.666, 0.703], [1.65, 4.601, 6.854], [1.603, 4.588, 8.963], [3.192, 3.671, 9.57], [3.291, 3.734, 5.893]]}}, "second_layer": {"material": "Al0.75Ga0.25N", "cell": "one special quasirandom structure of 32 atoms", "unstrained_a_by_Vegards_law_A": 3.122, "mean_strain_in_plane_percent": 1.92, "strain_along_growth_axis_percent": -0.91, "mean_tensile_stress_in_plane_GPa": 8.8, "mean_bond_lengths_A": {"Al–N": 1.91, "Ga–N": 1.961}, "band_gap_eV": {"HSE06": 4.545, "HSE06 with spin–orbit coupling": 4.544}, "HSE06_valleys_above_conduction_edge_eV": {"Γ": [0.0], "U": [1.35, 1.35, 1.35], "K": [1.8], "M": [1.9, 1.92, 1.9]}, "r2SCAN_splitting_of_top_two_valence_bands_by_strain_and_the_cells_low_symmetry_eV": 0.31, "structure_before_relaxing": {"cell_A": [[6.364, 0.0, 0.0], [-3.182, 5.511, 0.0], [0.0, 0.0, 9.932]], "symbols": ["Al", "N", "Al", "N", "Al", "N", "Ga", "N", "Al", "N", "Ga", "N", "Al", "N", "Al", "N", "Al", "N", "Al", "N", "Al", "N", "Ga", "N", "Al", "N", "Al", "N", "Ga", "N", "Al", "N"], "positions_A": [[0.0, 1.837, 1.241], [0.0, 1.837, 3.104], [1.591, 0.919, 3.724], [1.591, 0.919, 0.621], [0.0, 1.837, 6.207], [0.0, 1.837, 8.07], [1.591, 0.919, 8.69], [1.591, 0.919, 5.587], [-1.591, 4.593, 1.241], [-1.591, 4.593, 3.104], [0.0, 3.674, 3.724], [0.0, 3.674, 0.621], [-1.591, 4.593, 6.207], [-1.591, 4.593, 8.07], [0.0, 3.674, 8.69], [0.0, 3.674, 5.587], [3.182, 1.837, 1.241], [3.182, 1.837, 3.104], [4.773, 0.919, 3.724], [4.773, 0.919, 0.621], [3.182, 1.837, 6.207], [3.182, 1.837, 8.07], [4.773, 0.919, 8.69], [4.773, 0.919, 5.587], [1.591, 4.593, 1.241], [1.591, 4.593, 3.104], [3.182, 3.674, 3.724], [3.182, 3.674, 0.621], [1.591, 4.593, 6.207], [1.591, 4.593, 8.07], [3.182, 3.674, 8.69], [3.182, 3.674, 5.587]]}, "structure_after_relaxing": {"cell_A": [[6.364, 0.0, 0.0], [-3.182, 5.511, 0.0], [0.0, 0.0, 9.955]], "symbols": ["Al", "N", "Al", "N", "Al", "N", "Ga", "N", "Al", "N", "Ga", "N", "Al", "N", "Al", "N", "Al", "N", "Al", "N", "Al", "N", "Ga", "N", "Al", "N", "Al", "N", "Ga", "N", "Al", "N"], "positions_A": [[0.001, 1.839, 1.231], [0.003, 1.797, 3.124], [1.591, 0.916, 3.706], [1.594, 0.921, 0.696], [0.0, 1.833, 6.184], [-0.001, 1.875, 8.082], [1.593, 0.921, 8.687], [1.591, 0.914, 5.62], [-1.593, 4.59, 1.22], [-1.627, 4.614, 3.115], [-0.002, 3.675, 3.7], [-0.003, 3.672, 0.652], [-1.596, 4.593, 6.197], [-1.594, 4.553, 8.104], [-0.006, 3.672, 8.695], [-0.035, 3.657, 5.651], [3.18, 1.842, 1.242], [3.179, 1.838, 3.145], [4.773, 0.919, 3.694], [4.77, 0.923, 0.706], [3.183, 1.839, 6.17], [3.182, 1.88, 8.071], [4.77, 0.928, 8.699], [4.774, 0.955, 5.598], [1.593, 4.588, 1.216], [1.626, 4.609, 3.118], [3.184, 3.674, 3.698], [3.185, 3.668, 0.65], [1.598, 4.593, 6.197], [1.593, 4.555, 8.16], [3.187, 3.671, 8.699], [3.219, 3.657, 5.595]]}}, "superlattice_before_relaxing": {"cell_A": [[6.364, 0.0, 0.0], [-3.182, 5.511, 0.0], [0.0, 0.0, 31.155]], "symbols": ["In", "N", "Ga", "N", "Ga", "N", "Ga", "N", "Ga", "N", "In", "N", "Ga", "N", "Ga", "N", "Ga", "N", "Ga", "N", "In", "N", "Ga", "N", "Ga", "N", "Ga", "N", "In", "N", "Ga", "N", "In", "N", "Ga", "N", "Ga", "N", "In", "N", "Ga", "N", "Ga", "N", "Ga", "N", "Ga", "N", "Al", "N", "Al", "N", "Al", "N", "Ga", "N", "Al", "N", "Ga", "N", "Al", "N", "Al", "N", "Al", "N", "Al", "N", "Al", "N", "Ga", "N", "Al", "N", "Al", "N", "Ga", "N", "Al", "N", "Al", "N", "Al", "N", "Al", "N", "Ga", "N", "Al", "N", "Al", "N", "Al", "N", "Al", "N"], "positions_A": [[0.011, 1.839, 1.371], [0.015, 1.752, 3.454], [1.587, 0.896, 4.066], [1.681, 0.868, 0.589], [-0.005, 1.801, 6.788], [-0.013, 1.817, 8.795], [1.587, 0.901, 9.476], [1.512, 0.854, 6.037], [-1.591, 4.611, 1.321], [-1.661, 4.658, 3.257], [-0.009, 3.709, 4.134], [-0.014, 3.78, 0.599], [-1.618, 4.591, 6.794], [-1.625, 4.585, 8.777], [-0.028, 3.674, 9.468], [-0.079, 3.624, 6.241], [3.17, 1.821, 1.355], [3.172, 1.826, 3.349], [4.78, 0.911, 4.021], [4.679, 0.882, 0.64], [3.192, 1.852, 6.786], [3.179, 1.849, 8.911], [4.761, 0.922, 9.535], [4.866, 0.959, 5.95], [1.581, 4.603, 1.314], [1.665, 4.644, 3.268], [3.195, 3.693, 3.955], [3.185, 3.666, 0.703], [1.65, 4.601, 6.854], [1.603, 4.588, 8.963], [3.192, 3.671, 9.57], [3.291, 3.734, 5.893], [0.011, 1.839, 12.187], [0.015, 1.752, 14.27], [1.587, 0.896, 14.882], [1.681, 0.868, 11.405], [-1.591, 4.611, 12.136], [-1.661, 4.658, 14.072], [-0.009, 3.709, 14.949], [-0.014, 3.78, 11.415], [3.17, 1.821, 12.17], [3.172, 1.826, 14.164], [4.78, 0.911, 14.837], [4.679, 0.882, 11.455], [1.581, 4.603, 12.129], [1.665, 4.644, 14.083], [3.195, 3.693, 14.771], [3.185, 3.666, 11.519], [0.001, 1.839, 17.454], [0.003, 1.797, 19.348], [1.591, 0.916, 19.93], [1.594, 0.921, 16.919], [0.0, 1.833, 22.407], [-0.001, 1.875, 24.305], [1.593, 0.921, 24.911], [1.591, 0.914, 21.843], [-1.593, 4.59, 17.443], [-1.627, 4.614, 19.338], [-0.002, 3.675, 19.923], [-0.003, 3.672, 16.875], [-1.596, 4.593, 22.42], [-1.594, 4.553, 24.327], [-0.006, 3.672, 24.918], [-0.035, 3.657, 21.874], [3.18, 1.842, 17.465], [3.179, 1.838, 19.368], [4.773, 0.919, 19.918], [4.77, 0.923, 16.929], [3.183, 1.839, 22.394], [3.182, 1.88, 24.294], [4.77, 0.928, 24.923], [4.774, 0.955, 21.821], [1.593, 4.588, 17.439], [1.626, 4.609, 19.341], [3.184, 3.674, 19.922], [3.185, 3.668, 16.873], [1.598, 4.593, 22.42], [1.593, 4.555, 24.383], [3.187, 3.671, 24.922], [3.219, 3.657, 21.818], [0.001, 1.839, 27.409], [0.003, 1.797, 29.303], [1.591, 0.916, 29.884], [1.594, 0.921, 26.874], [-1.593, 4.59, 27.398], [-1.627, 4.614, 29.293], [-0.002, 3.675, 29.878], [-0.003, 3.672, 26.83], [3.18, 1.842, 27.42], [3.179, 1.838, 29.323], [4.773, 0.919, 29.872], [4.77, 0.923, 26.884], [1.593, 4.588, 27.394], [1.626, 4.609, 29.296], [3.184, 3.674, 29.876], [3.185, 3.668, 26.828]]}, "superlattice_after_relaxing": {"cell_A": [[6.364, 0.0, 0.0], [-3.182, 5.511, 0.0], [0.0, 0.0, 31.155]], "symbols": ["In", "N", "Ga", "N", "Ga", "N", "Ga", "N", "Ga", "N", "In", "N", "Ga", "N", "Ga", "N", "Ga", "N", "Ga", "N", "In", "N", "Ga", "N", "Ga", "N", "Ga", "N", "In", "N", "Ga", "N", "In", "N", "Ga", "N", "Ga", "N", "In", "N", "Ga", "N", "Ga", "N", "Ga", "N", "Ga", "N", "Al", "N", "Al", "N", "Al", "N", "Ga", "N", "Al", "N", "Ga", "N", "Al", "N", "Al", "N", "Al", "N", "Al", "N", "Al", "N", "Ga", "N", "Al", "N", "Al", "N", "Ga", "N", "Al", "N", "Al", "N", "Al", "N", "Al", "N", "Ga", "N", "Al", "N", "Al", "N", "Al", "N", "Al", "N"], "positions_A": [[0.014, 1.825, 1.359], [0.021, 1.757, 3.457], [1.594, 0.905, 4.06], [1.703, 0.879, 0.593], [-0.001, 1.809, 6.782], [-0.014, 1.82, 8.808], [1.583, 0.901, 9.478], [1.513, 0.859, 6.046], [-1.591, 4.622, 1.319], [-1.663, 4.667, 3.268], [-0.003, 3.717, 4.116], [0.01, 3.792, 0.687], [-1.615, 4.596, 6.789], [-1.624, 4.586, 8.788], [-0.031, 3.674, 9.472], [-0.078, 3.629, 6.239], [3.188, 1.832, 1.343], [3.184, 1.836, 3.358], [4.788, 0.924, 4.028], [4.682, 0.878, 0.604], [3.192, 1.855, 6.788], [3.175, 1.847, 8.923], [4.76, 0.922, 9.528], [4.869, 0.966, 5.966], [1.609, 4.619, 1.333], [1.682, 4.658, 3.294], [3.204, 3.699, 3.964], [3.19, 3.674, 0.669], [1.647, 4.605, 6.849], [1.597, 4.588, 8.972], [3.19, 3.672, 9.559], [3.292, 3.737, 5.913], [-0.002, 1.826, 12.193], [-0.009, 1.732, 14.296], [1.594, 0.9, 14.866], [1.672, 0.861, 11.422], [-1.606, 4.603, 12.139], [-1.693, 4.651, 14.093], [-0.009, 3.712, 14.889], [-0.023, 3.773, 11.439], [3.166, 1.82, 12.156], [3.168, 1.828, 14.16], [4.748, 0.899, 14.857], [4.671, 0.876, 11.457], [1.581, 4.6, 12.118], [1.671, 4.648, 14.081], [3.169, 3.679, 14.801], [3.178, 3.663, 11.518], [-0.006, 1.806, 17.433], [-0.002, 1.772, 19.321], [1.588, 0.911, 19.929], [1.595, 0.9, 16.841], [-0.001, 1.831, 22.409], [0.002, 1.877, 24.296], [1.593, 0.922, 24.925], [1.591, 0.913, 21.828], [-1.615, 4.59, 17.452], [-1.645, 4.613, 19.331], [-0.007, 3.663, 19.9], [-0.007, 3.67, 17.013], [-1.595, 4.589, 22.418], [-1.59, 4.555, 24.315], [-0.004, 3.672, 24.928], [-0.037, 3.651, 21.849], [3.175, 1.829, 17.417], [3.176, 1.832, 19.324], [4.768, 0.915, 19.921], [4.755, 0.899, 16.84], [3.181, 1.835, 22.405], [3.183, 1.878, 24.292], [4.775, 0.929, 24.934], [4.77, 0.955, 21.811], [1.601, 4.589, 17.456], [1.635, 4.61, 19.338], [3.181, 3.664, 19.928], [3.174, 3.667, 16.809], [1.593, 4.588, 22.422], [1.593, 4.555, 24.372], [3.19, 3.673, 24.921], [3.217, 3.649, 21.811], [0.005, 1.846, 27.438], [0.007, 1.808, 29.33], [1.618, 0.919, 29.879], [1.596, 0.925, 26.878], [-1.593, 4.589, 27.41], [-1.627, 4.612, 29.294], [0.009, 3.702, 29.908], [0.001, 3.675, 26.829], [3.187, 1.854, 27.423], [3.19, 1.857, 29.307], [4.761, 0.918, 29.884], [4.778, 0.928, 26.883], [1.602, 4.589, 27.404], [1.641, 4.612, 29.29], [3.188, 3.677, 29.913], [3.19, 3.675, 26.811]]}, "run_times": ["r²SCAN+rVV10 relaxation of a strained layer in VASP, 2 runs (32 atoms): 1,405 to 1,877 s each on 16 vCPUs (AMD EPYC, Intel Xeon).", "r²SCAN and HSE06 levels of a strained layer in VASP, 2 runs (32 atoms): 1,510 to 3,536 s each on 16 vCPUs (AMD EPYC).", "r²SCAN levels of a strained layer, without and with spin–orbit coupling, in VASP, 2 runs (32 atoms): 894 to 1,891 s each on 16 vCPUs (AMD EPYC).", "r²SCAN relaxation of the superlattice in VASP, 2 runs (96 atoms): 2,959 to 3,434 s each on 60 vCPUs (Intel Xeon)."]}